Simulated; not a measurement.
{"formula": "Nb2Mo4Zn3C3", "space_group": "C2/c", "property": "orbital make-up of the electronic states", "method": {"name": "r²SCAN, with Löwdin's projections of the states", "program": "our DFT code", "known_error": "In our tests on 61 crystals, our DFT code and VASP agreed within 0.05 eV on a centre and 1 point on a share nine times in ten, but another choice of orbitals often changes a share by 10 to 60% of itself, and typically moves a centre by 0.1 eV, or by 0.3 for an early metal's d and 0.7 for a metal's p."}, "notes": ["Our DFT code projects the states on free atoms' orbitals, made orthogonal by Löwdin's method, and our own script averages over energy, so counts and shares are approximate.", "A shell's centre is the mean energy of the middle 80% of its filled states, over all its element's atoms, and its marks are the means around their 10% and 90% points. Its count includes its share of the bonds, so a formally empty shell has one too.", "In our tests against measurement (in arXiv:1505.05245 and arXiv:2007.11150), r²SCAN put the d states of Zn and Cd 1.6 to 3.2 eV too high.", "Energies are from the Fermi level, and states are counted down to −17 eV. A shell may have gaps between its marks, so its centre is a mean and needn't be a level. Weight in a distant band can pull a mark far out, and the centre too.", "Densities of states are of both spins, and are converged to about 5%, except beside narrow peaks and in dips. Those at the Fermi level are averaged over about 0.1 eV, so beside a steep edge they take in its tail.", "The rest of the states lies in shells that aren't named, such as most elements' outer s, or in no orbital, as between the atoms. Most metals' empty p shells aren't projected on, so their neighbours' counts and shares take in part of that weight."], "structure": {"cell": {"a": 9.137, "b": 5.28, "c": 13.813, "beta": 102.97}, "sites": [["Nb", "8f", 0.0504, 0.0845, 0.8989], ["Mo", "8f", 0.1107, 0.4174, 0.0818], ["Mo", "8f", 0.2221, 0.4156, 0.4184], ["Zn", "4e", 0, 0.4352, 0.25], ["Zn", "8f", 0.239, 0.1549, 0.2491], ["C", "4c", 0.25, 0.25, 0], ["C", "8f", 0.0799, 0.2405, 0.5]], "relaxed_in": "r²SCAN", "starting_structure": "a calculated one from the Open Quantum Materials Database"}, "values": {"filled_shells": {"Nb 4d": {"electrons_per_atom": 4.2, "centre_eV": -3.09, "lower_mark_eV": -7.7, "upper_mark_eV": -0.6}, "Mo 4d": {"electrons_per_atom": 5.3, "centre_eV": -3.43, "lower_mark_eV": -7.8, "upper_mark_eV": -0.8}, "Zn 3d": {"electrons_per_atom": 9.9, "centre_eV": -7.34, "lower_mark_eV": -7.8, "upper_mark_eV": -6.9}, "C 2p": {"electrons_per_atom": 3.1, "centre_eV": -5.46, "lower_mark_eV": -6.9, "upper_mark_eV": -3.4}}, "states_at_the_fermi_level_per_eV_per_atom": 0.46, "mean_states_per_eV_per_atom_in_ranges_from_the_fermi_level": {"−1.5 to 0 eV": 0.48, "−0.3 to 0 eV": 0.4, "0 to 0.3 eV": 0.59, "0 to 1.5 eV": 0.56}, "shares_at_the_fermi_level_percent": {"Mo 4d": 60, "Nb 4d": 26, "C 2p": 5, "Zn 3d": 1, "the rest": 8}, "states_at_the_fermi_level_per_eV_per_atom_of_its_element": {"Nb 4d": 0.73, "Mo 4d": 0.83, "Zn 3d": 0.018, "C 2p": 0.087}}, "ground_state": {"method": "r²SCAN", "program": "our DFT code", "energy_above_hull_meV_per_atom": 95, "magnetic_order": "none"}, "notes_on_the_results": {"notes": ["Within 1.5 eV of the Fermi level the density of states, per eV and atom and averaged over about 0.1 eV, is highest (0.83) at the upper end of that range. Within 1.5 eV of the Fermi level it is lowest (0.39) at −0.30 eV."]}, "run_times": {"this_property": ["Our DFT code, r²SCAN single point with density of states (24 atoms, 8×8×8 k-mesh, 15×15×15 k-mesh for the density of states): 3.5 min on 16 vCPUs (AMD EPYC)."]}}